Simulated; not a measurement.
{"formula": "Sc2Ni", "space_group": "Fd-3m", "property": "electron–phonon coupling and superconductivity", "method": {"name": "An attempt at harmonic phonons and their coupling to the electrons by linear response in r²SCAN, without spin–orbit coupling, and then at the isotropic Eliashberg equations, with an assumed μ* of 0.13, the conventional value (arXiv:cond-mat/9604124), which we take at the phonons' root mean square energy", "program": "dft"}, "notes": ["The DFT code relaxed the crystal again in r²SCAN, where its volume is the same. Linear response gave its harmonic phonons and their coupling to the electrons, on a mesh that stands for a supercell 12 Å wide. The electrons' smearing of 0.4 eV, with which the phonons were calculated, can hide a weak charge-density wave. For the sums over the Fermi surface, the phonons and their coupling were interpolated onto a much denser mesh.", "In our test, V and two compounds of Ni got three to five times their measured transitions, and other crystals that are rich in V, Cr or Ni may too.", "The remaining notes are on the crystal's structure and ground state.", "A real form can lie above another if it is made at high pressure or temperature. DFT can also misrank two forms, as r²SCAN puts rutile above anatase, and hcp Co above bcc."], "caution": "Some of these results are doubtful; see the notes after them.", "structure": {"origin_choice": 2, "cell": {"a": 12.063}, "sites": [["Sc", "16c", 0, 0, 0], ["Sc", "48f", 0.4389, 0.125, 0.125], ["Ni", "32e", 0.2097, 0.2097, 0.2097]], "relaxed_in": "r²SCAN", "starting_structure": "a calculated one from the Materials Project"}, "values": {"electron_phonon_coupling_lambda": null, "superconducting_temperature_K": null}, "ground_state": {"method": "r²SCAN", "program": "dft", "energy_above_hull_meV_per_atom": 16, "magnetic_order": "none"}, "notes_on_the_results": {"notes": ["No value is given. It is a semimetal or a poor metal, with a plasma energy of 1.2 eV in r²SCAN, whose few carriers depend too much on the functional and the mesh.", "The run's numbers follow all the same. They may be far off.", "Coupling: λ = 0.97, with 1.22 states per eV per atom at r²SCAN's Fermi level. The density of states is averaged over much less than 0.1 eV, and a mean over that range differs from it. The phonons that couple have a logarithmic mean of 7.9 meV and a root mean square of 14.0 meV, so λ⟨ω²⟩ = 191 meV². That product goes inversely as the mass of the atoms that move, so it weighs light atoms most, and compares the strength of scattering only between crystals of like masses. The highest phonon is 35.3 meV.", "Phonons under 8.6 meV give half of λ. By wavevector, the 46% of the zone that couples most strongly gives half. The three lowest of the 72 branches give 39%. By the atoms that move, Sc gives 0.48 and Ni gives 0.49.", "Transition: the isotropic Eliashberg equations give 4.7 K with an assumed repulsion of μ* = 0.13 at the phonons' root mean square energy, 5.8 K with 0.10 and 3.7 K with 0.16. McMillan's formula gives 5.2 K, and Allen and Dynes's 5.5 K.", "The anisotropic equations, which let the gap vary over the Fermi surface as it can in a clean crystal, and follow the density of states away from the Fermi level, give 5.5 K. At a quarter of that temperature, the middle 90% of the states at the Fermi level have gaps of 0.80 to 1.12 meV, a spread of 35% of their mean.", "The coupling makes the electrons 1 + λ = 1.97 times as heavy, and with that their heat capacity over the temperature is γ = 16.96 mJ/(mol K²) per formula unit. The bands alone give a plasma energy of E = 1.2 eV and a Fermi speed of v = 0.09 × 10⁶ m/s, in the mean over directions. Without defects, the London penetration depth is then ħc√(1 + λ)/E = 225 nm. Mitrović's fit gives a superconducting gap of Δ = 0.761 meV for the isotropic transition, and so a coherence length of ħv/(πΔ(1 + λ)) = 13 nm.", "With an eighth of the points on the mesh for the Fermi surface, λ comes out within 1%, and the transition within 0.1 K. The full mesh's density of states is within 3% of the converged one. The phonons' own mesh wasn't refined. At q = (0.5, 0.5, 0.5) in the reciprocal axes of the cell that is given, where a distortion would double the primitive cell, the phonons are merely interpolated, so an instability there could be missed. Plainly interpolated, some phonons would be imaginary, and only their correction on a finer mesh of k-points makes them real, so λ is rougher than usual.", "The Fermi level lies on a narrow peak, where the density of states is 52% above its mean over about 0.2 eV either way. The smeared phonons don't feel that peak, and scattering would wash it out, so λ may be too high. Spin fluctuations are left out, and if they are strong here they would lower the transition, or remove it.", "The remaining notes are on the crystal's structure and ground state.", "The crystal lies 16 meV per atom above another structure of this formula, one built by analogy with a form of Sc₂Pt, in space group Pnma."], "on_the_method": {"known_error": "In our tests on 39 superconductors it gave 0.3 to 5.5 times the measured transition temperature, and typically 1.3 times, on 20 its λ was typically 1.5 times the value inferred from experiment, and a few metals that hardly superconduct, or don't, got transitions of up to 12 K. Those runs had passed the checks that this one failed."}}, "run_times": {"this_property": ["r²SCAN single point, 2 runs (24 atoms): 18 s (3×3×3 k-mesh) and 41 s (6×6×6 k-mesh) on 4 vCPUs (Intel Xeon).", "r²SCAN relaxation (24 atoms, 5×5×5 k-mesh, 3 steps): 6 s on 16 vCPUs (AMD EPYC).", "r²SCAN DFPT electron–phonon coupling with its ground state, Boltzmann resistivity and Eliashberg equations (24 atoms, 108 k-points, 4-point q-mesh, 2,048-point fine k- and q-mesh): 94 min on 60 vCPUs (Intel Xeon).", "Together these used 94 vCPU-hours."]}}